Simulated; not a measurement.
{"formula": "AgAlTe2", "space_group": "I-42d", "property": "band gap's change with temperature", "method": {"name": "the non-adiabatic theory of Allen, Heine and Cardona, with r²SCAN's electrons and harmonic phonons from displaced atoms in a supercell, and a learned potential's thermal expansion", "program": "VASP 6.6.1, with our DFT code for the Born charges, the electronic permittivity and the expansion's effect on the gap; UPET 0.3.1 for the learned potentials; phonopy 4.13.0 to test the phonons; and our own scripts for the force constants, the longest polar waves, Fröhlich's estimate and the expansion", "known_error": "In our tests on tetrahedral group IV, III–V and II–VI semiconductors, 12 slopes near 300 K were typically 12% off measurement, mostly too gentle, and 15 zero-point shifts 40% off (most against the values in Miglio et al., arXiv:2011.12765), mostly too large in size, but other crystals may err far more: in LiH the method missed nearly all of the gap's measured fall from 0 to 300 K."}, "notes": ["Each shift, and each change of the cell, is from the static crystal, whose atoms are at rest. A band edge's shift is positive upward in energy. The edges' wave vectors are the ground state's, and a real or warm crystal may order its valleys otherwise. Excitons, spin–orbit coupling and the phonons' anharmonicity are left out.", "The thermal expansion is by the quasi-harmonic approximation to first order, in the learned potential PET-OMAD, on a structure that the potential relaxed and DFT didn't. Its strains are put on the cell that is given, and DFT gives their effect on the gap.", "Such potentials' expansions are typically 10 to 20% off measurement, and sometimes far more, and they often err on which axis expands more.", "The phonons were calculated in one supercell, of 64 atoms and with one wave vector for its electrons, and interpolated to a mesh of 16×16×16, with a correction for longer polar waves.", "The interpolation has the atoms' dipoles but not their quadrupoles, which overstates the piezoelectric coupling to sound, and can steepen the gap's fall by a few hundredths of a meV/K.", "With Te, spin–orbit coupling can change an edge and its shift.", "The vibrations are calculated without rVV10, in the cell that was relaxed with it.", "The real gap of some compounds of Ag widens with warming. If this is such a crystal, even the slope's sign may be wrong. After our tests, and with our DFT code, this method gave PbTe +0.03 meV/K in all and −0.08 at a fixed lattice, against a measured +0.3 to +0.5 (quoted in arXiv:1809.02643).", "Fröhlich's binding, αħω, is what the field of the polar phonons alone would give a carrier at its band edge, and is only for comparison. Its mass is the square of the mean of √m over directions and over the edge's bands, a polar phonon's energy from the edge.", "The gap at 300 K is the ground state's gap without spin–orbit coupling plus the shift, so it has that gap's error.", "The remaining notes are on the crystal's structure and ground state.", "r²SCAN+rVV10 puts Cu's and Ag's filled d levels too high, so such a compound's gap is typically 0.6 to 1.1 eV too narrow, and can close.", "With spin–orbit coupling a gap in r²SCAN+rVV10 is usually too narrow, so it needn't be nearer the real one than the gap without."], "values": {"slope_at_300_K_meV_per_K": -0.32, "zero_point_shift_meV": -59, "shift_at_300_K_meV": -123, "change_from_0_to_300_K_meV": -64, "band_gap_at_300_K_in_r²SCAN+rVV10_eV": 1.59, "by_vibrations_at_a_fixed_lattice": {"slope_at_300_K_meV_per_K": -0.23, "zero_point_shift_meV": -41, "shift_at_300_K_meV": -90}, "by_thermal_expansion": {"slope_at_300_K_meV_per_K": -0.09, "zero_point_shift_meV": -18, "shift_at_300_K_meV": -33}, "valence_edge_at_a_fixed_lattice": {"at": "Γ", "slope_at_300_K_meV_per_K": 0.01, "zero_point_shift_meV": 17, "shift_at_300_K_meV": 13}, "conduction_edge_at_a_fixed_lattice": {"at": "Γ", "slope_at_300_K_meV_per_K": -0.22, "zero_point_shift_meV": -23, "shift_at_300_K_meV": -77}, "frohlich_coupling": {"hole": 0.36, "electron": 0.21}, "frohlich_binding_meV": {"hole": 11, "electron": 6}, "frohlich_mass_m_e": {"hole": 0.42, "electron": 0.14}, "mean_electronic_permittivity": 7.6, "mean_static_permittivity": 9.4, "mean_polar_phonon_meV": 30, "mean_phonon_meV": 18, "rms_displacement_along_one_axis_pm": {"Al": {"0 K": 5.5, "300 K": 11.7}, "Ag": {"0 K": 5.3, "300 K": 17.2}, "Te": {"0 K": 4.2, "300 K": 12.2}}, "volume_change_in_a_learned_potential_percent": {"0 K": 0.4, "300 K": 0.66}, "axes_change_at_300_K_in_a_learned_potential_percent": {"a": 0.93, "c": -1.19}}, "measured": ["The measured band gap is 2.27 eV, at room temperature, taken here to be of the form with space group I-42d (quoted by Uruno, thesis, 2017).", "A measured gap includes the effects of vibrations and of spin–orbit coupling, which usually narrow it, and an optical one is lower again by the exciton's binding. Where the gap is indirect, a value that isn't said to be direct or indirect may be the lowest direct gap.", "Measured: band gap 2.27 eV.", "Measured: band gap 2.27 eV (chalcopyrite, direct)."], "structure": {"cell": {"a": 6.344, "c": 12.019}, "sites": [["Ag", "4a", 0, 0, 0], ["Al", "4b", 0, 0, 0.5], ["Te", "8d", 0.2706, 0.25, 0.125]], "relaxed_in": "r²SCAN+rVV10", "starting_structure": "a measured one from the Crystallography Open Database"}, "ground_state": {"method": "r²SCAN+rVV10", "program": "our DFT code", "energy_above_hull_meV_per_atom": 0, "band_gap_eV": 1.71, "band_gap_with_spin_orbit_eV": 1.55, "magnetic_order": "none"}, "notes_on_the_results": {"notes": ["A second learned potential, PET-MAD, gives its own expansion, likewise of a structure that it relaxed, which moves the gap by −15 meV at 0 K and −26 meV at 300 K, with a slope of −0.068 meV/K.", "Halving that mesh moves the shifts at 0 and 300 K by 6 and 1 meV, and the slope by 0.03 meV/K.", "In VASP's runs for the vibrations, the gap between the wave vectors of the ground state's edges is 1.74 eV before any shift."]}, "run_times": {"this_property": ["Our DFT code, r²SCAN single point (8 atoms, 75 k-points): 11 s on 4 vCPUs (Intel Xeon).", "Our DFT code, r²SCAN DFPT permittivity and Born charges with their ground state (8 atoms, 75 k-points, 6×6×6 k-mesh for the density and further k-points of its own for the field's response): 1.7 min on 16 vCPUs (Intel Xeon).", "The learned potential PET-OMAD, relaxation, and quasi-harmonic phonons in supercells (8-atom unit cell): 98 s on 4 vCPUs (AMD EPYC).", "Our DFT code, r²SCAN+rVV10 single point, 7 runs (8 atoms, 147 k-points): 8 to 18 s each on 4 vCPUs, summing to 81 s.", "Our DFT code, r²SCAN+rVV10 single point with band energies, 8 runs (8 atoms, 36 k-points): from 6 s (bands at 10 k-points) to 17 s (bands at 31 k-points) on 4 vCPUs, summing to 83 s.", "The learned potential PET-MAD, relaxation, and quasi-harmonic phonons in supercells (8-atom unit cell): 2.4 min on 4 vCPUs (AMD EPYC)."]}}